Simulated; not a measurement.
{"formula": "RbSrAlF6", "space_group": "Imma", "property": "effective masses", "method": {"name": "r²SCAN without spin–orbit coupling or phonons, as the bare bands' conductivity masses, averaged over each edge's carriers at 300 K", "program": "The DFT code and BoltzTraP2 26.3.1", "known_error": "We have no test on bands as narrow as its holes', whose masses depend strongly on the functional, and whose real carriers often hop as small polarons, while in our tests the electrons' masses of 12 semiconductors were 8% off HSE06's."}, "notes": ["A carrier's mass is the harmonic mean over directions.", "The distance to the next band is the least at one k-point, among the states within 0.1 eV of the edge.", "Values are capped at 50 mₑ. A heavier mass is only rough, and the interpolation's noise can make it far too light.", "Coordinates of k are in the reciprocal axes of the conventional cell.", "The remaining notes are on the crystal's structure and ground state.", "The gap of a halide in r²SCAN is typically 25 to 35% too narrow, by our tests."], "structure": {"cell": {"a": 7.222, "b": 7.956, "c": 9.888}, "sites": [["Rb", "4e", 0, 0.25, 0.5932], ["Sr", "4a", 0, 0, 0], ["Al", "4c", 0.25, 0.25, 0.25], ["F", "4e", 0, 0.25, 0.2013], ["F", "4e", 0, 0.25, 0.8735], ["F", "16j", 0.2167, 0.0916, 0.3754]], "relaxed_in": "r²SCAN", "starting_structure": "a calculated one from the Alexandria database"}, "values": {"electron_mass_mₑ": 0.55, "electron_masses_by_direction_mₑ": {"along a": 0.52, "along b": 0.56, "along c": 0.56}, "electron_density_of_states_mass_mₑ": 0.54, "effective_density_of_conduction_states_at_300_K_per_cm3": 1e+19, "conduction_bottom_at": "Γ", "distance_to_the_next_conduction_band_eV": 2.14, "hole_mass_mₑ": 11, "hole_masses_by_direction_mₑ": {"along b": 4.1, "along c": "over 50", "along a": "over 50"}, "hole_density_of_states_mass_mₑ": 20, "effective_density_of_valence_states_at_300_K_per_cm3": 2.2e+21, "valence_top_at": "zone-boundary point k = (0, 0, 1)", "distance_to_the_next_valence_band_eV": 0.0}, "ground_state": {"method": "r²SCAN", "program": "dft", "energy_above_hull_meV_per_atom": 24, "magnetic_order": "none"}, "notes_on_the_results": {"notes": ["Holes, whose edge lies at the zone-boundary point k = (0, 0, 1): 4.12 mₑ along b, 81 along c and 140 along a, with a harmonic mean of 11.5. Their density-of-states mass, with all bands and valleys, is 19.9 mₑ. At the edge's own wavevector, the next band lies 0.05 eV lower. Among the states within 0.1 eV of the edge, that vertical distance falls to zero."]}, "run_times": {"this_property": ["r²SCAN single point with band energies, 5 runs (18 atoms, 45 k-points): from 6 s (bands at 238 k-points) to 40 s (bands at 320 k-points) on 16 vCPUs, summing to 86 s.", "r²SCAN single point with band energies (18 atoms, 45 k-points, bands at 1 k-point): 9 s on 4 vCPUs (Intel Xeon).", "BoltzTraP2, band interpolation and Boltzmann transport (18 atoms, 8 bands, 446 irreducible k-points): 5 s on 4 vCPUs (Intel Xeon).", "Together these used 24 vCPU-minutes."]}}